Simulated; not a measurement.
{"formula": "Ni2Cu5Ga", "space_group": "Pbam", "property": "orbital make-up of the electronic states", "method": {"name": "r²SCAN, with Löwdin's projections of the states", "program": "our DFT code", "known_error": "In our tests on 61 crystals, our DFT code and VASP agreed within 0.05 eV on a centre and 1 point on a share nine times in ten, but another choice of orbitals often changes a share by 10 to 60% of itself, and typically moves a centre by 0.1 eV, or by 0.3 for an early metal's d and 0.7 for a metal's p."}, "notes": ["Our DFT code projects the states on free atoms' orbitals, made orthogonal by Löwdin's method, and our own script averages over energy, so counts and shares are approximate.", "A shell's centre is the mean energy of the middle 80% of its filled states, over all its element's atoms, and its marks are the means around their 10% and 90% points. Its count includes its share of the bonds, so a formally empty shell has one too.", "Energies are from the Fermi level, and states are counted down to −12 eV, or −17 for Ga 4s and Ga 4p. A shell may have gaps between its marks, so its centre is a mean and needn't be a level. Weight in a distant band can pull a mark far out, and the centre too.", "Densities of states are of both spins, and are converged to about 5%, except beside narrow peaks and in dips. Those at the Fermi level are averaged over about 0.1 eV, so beside a steep edge they take in its tail.", "The rest of the states lies in shells that aren't named, such as most elements' outer s, or in no orbital, as between the atoms. Most metals' empty p shells aren't projected on, so their neighbours' counts and shares take in part of that weight."], "values": {"filled_shells": {"Ni 3d": {"electrons_per_atom": 9.0, "centre_eV": -1.73, "lower_mark_eV": -3.8, "upper_mark_eV": -0.9}, "Cu 3d": {"electrons_per_atom": 9.8, "centre_eV": -3.15, "lower_mark_eV": -4.6, "upper_mark_eV": -1.6}, "Ga 4s": {"electrons_per_atom": 1.3, "centre_eV": -7.48, "lower_mark_eV": -10.0, "upper_mark_eV": -1.8}, "Ga 4p": {"electrons_per_atom": 2.7, "centre_eV": -4.43, "lower_mark_eV": -7.4, "upper_mark_eV": -1.1}}, "states_at_the_fermi_level_per_eV_per_atom": 0.27, "mean_states_per_eV_per_atom_in_ranges_from_the_fermi_level": {"−1.5 to 0 eV": 1.36, "−0.3 to 0 eV": 0.25, "0 to 0.3 eV": 0.35, "0 to 1.5 eV": 0.32}, "shares_at_the_fermi_level_percent": {"Ni 3d": 37, "Cu 3d": 17, "Ga 4p": 15, "Ga 4s": 3, "the rest": 28}, "states_at_the_fermi_level_per_eV_per_atom_of_its_element": {"Ni 3d": 0.4, "Cu 3d": 0.075, "Ga 4s": 0.055, "Ga 4p": 0.32}}, "structure": {"cell": {"a": 5.078, "b": 10.144, "c": 3.542}, "sites": [["Ni", "4g", 0.2314, 0.3793, 0], ["Cu", "2b", 0, 0, 0.5], ["Cu", "4g", 0.2292, 0.13, 0], ["Cu", "4h", 0.022, 0.7515, 0.5], ["Ga", "2d", 0, 0.5, 0.5]], "relaxed_in": "r²SCAN", "starting_structure": "a calculated one from the Alexandria database"}, "ground_state": {"method": "r²SCAN", "program": "our DFT code", "energy_above_hull_meV_per_atom": 32, "magnetic_order": "none"}, "notes_on_the_results": {"notes": ["Within 1.5 eV of the Fermi level the density of states, per eV and atom and averaged over about 0.1 eV, is highest (3.40) at −1.35 eV. It stays above half of that from −1.68 to −1.02 eV, which reaches beyond those 1.5 eV. Within 1.5 eV of the Fermi level it is lowest (0.25) at −0.15 eV."]}, "run_times": {"this_property": ["Our DFT code, r²SCAN single point with density of states (16 atoms, 280 k-points, 1,729-point k-mesh for the density of states): 1.7 min on 16 vCPUs (Intel Xeon)."]}}